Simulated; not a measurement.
{"material": "amorphous Nb₀.₉Sc₀.₁O₂.₄ on GaN", "family": "amorphous insulators on GaN and silicon carbide", "design": {"channel": "GaN", "host": "Nb", "guest": "Sc", "share": 0.1, "nitrogen": 0}, "what": "one periodic stack of amorphous Nb₀.₉Sc₀.₁O₂.₄ and GaN(0001), with two interfaces", "formula": "Ga120Nb27Sc3H18N120O81", "method": "Quenched from the melt with the learned potential PET-MAD, and partly relaxed in r²SCAN with the channel's inner planes held. The barriers use this stack's line-up, HSE06 edges for the channel, and dielectric-dependent PBE0 edges for the vibrating glass. The channel is two mirrored halves, whose backs are capped with hydrogen and face each other across a gap.", "check_against_measurements": {"summary": "Barriers for holes were compared with 18 photoemission values from three groups, mostly of simple oxides on GaN. A change of insulator within one group's values was 0.63 eV off, against 1.03 eV for predicting no change, but among the metal oxides alone it was hardly better than predicting no change. Barriers for electrons failed the same check (1.6 eV off, no better than no change), and oxynitrides, the interface's own dipole and the other properties are unchecked.", "properties": {"barrier for holes": {"bar": "missed, with an error in a change of 0.63 eV, where 0.5 was allowed and predicting no change gives 1.03", "least_change_taken_as_resolved": "0.65 eV"}}, "failed": {"barrier for electrons": "an error in a change of 1.63 eV, against a bar of 0.50 and 1.60 for predicting no change"}}, "known_limit": "Against 12 measured cases on GaN and SiC, ten of this method's conduction edges were within about 0.8 eV, as often high as low. MgO's was about 3 eV too low, and that of an oxide of Al and Ti 1.5 eV too high. So a change in the barrier for electrons between insulators was no better than predicting none.", "caveats": ["By our own rule, a cell is partly crystallised if its cations' strongest Bragg peak is over half a perfect crystal's. Glassy ones have 0.15 to 0.4 of it, and some lie between.", "The hybrid's gaps of these glasses can miss those of real films by about 2 eV either way. Silica's is 9.9 eV against a measured 8.9 (Afanas'ev and Stesmans, 2000), and MgO's barriers on GaN are 2.3 eV for holes and 0.1 for electrons, against a measured 1.2 and 2.8 (Supardan and colleagues, 2019)."], "quench_ps": 13.8, "partly_crystallised": false, "strongest_bragg_peak_of_the_cations": 0.289, "barriers_ev": {"electrons": 0.87, "holes": 1.403}, "r2scan_gap_at_one_k_point_ev": 2.297, "largest_force_left_ev_angstrom": 0.173, "structure_from_learned_potential": {"lattice_angstrom": [[9.567, 5.524, 0.0], [-9.567, 5.524, 0.0], [0.0, 0.0, 51.368]], "sites_fractional": [["Ga", 0.0057, 0.503, 0.5466], ["Ga", 0.1697, 0.8355, 0.5468], ["Ga", 0.0009, 0.0016, 0.545], ["Ga", 0.1687, 0.3373, 0.5455], ["Ga", 0.3392, 0.6715, 0.5471], ["Ga", 0.3353, 0.1715, 0.545], ["Ga", 0.5031, 0.502, 0.5463], ["Ga", 0.6728, 0.8381, 0.5481], ["Ga", 0.5027, 0.0044, 0.5459], ["Ga", 0.6693, 0.3418, 0.5433], ["Ga", 0.8402, 0.6692, 0.5456], ["Ga", 0.8298, 0.1704, 0.5477], ["N", 0.1723, 0.6699, 0.534], ["N", 0.3346, 0.0031, 0.5342], ["N", 0.1663, 0.1693, 0.5335], ["N", 0.3369, 0.5046, 0.5338], ["N", 0.5063, 0.8379, 0.5345], ["N", 0.4997, 0.3369, 0.5323], ["N", 0.6717, 0.6703, 0.5346], ["N", 0.8336, 0.0055, 0.5345], ["N", 0.6661, 0.1717, 0.5334], ["N", 0.8422, 0.5048, 0.5328], ["N", 0.0055, 0.8368, 0.5332], ["N", 0.9989, 0.333, 0.5345], ["Ga", 0.1676, 0.667, 0.496], ["Ga", 0.3332, 0.0, 0.4959], ["Ga", 0.1664, 0.167, 0.4955], ["Ga", 0.3341, 0.501, 0.4958], ["Ga", 0.501, 0.8335, 0.4962], ["Ga", 0.4996, 0.334, 0.4949], ["Ga", 0.6673, 0.6673, 0.4962], ["Ga", 0.8326, 0.0006, 0.4961], ["Ga", 0.6667, 0.1669, 0.4955], ["Ga", 0.8354, 0.5012, 0.4952], ["Ga", 0.0011, 0.8335, 0.4955], ["Ga", 0.9993, 0.333, 0.4961], ["N", 0.0, 0.5, 0.4832], ["N", 0.1667, 0.8333, 0.4832], ["N", 0.0, 0.0, 0.4832], ["N", 0.1667, 0.3333, 0.4832], ["N", 0.3333, 0.6667, 0.4832], ["N", 0.3333, 0.1667, 0.4832], ["N", 0.5, 0.5, 0.4832], ["N", 0.6667, 0.8333, 0.4832], ["N", 0.5, 0.0, 0.4832], ["N", 0.6667, 0.3333, 0.4832], ["N", 0.8333, 0.6667, 0.4832], ["N", 0.8333, 0.1667, 0.4832], ["Ga", 0.0, 0.5, 0.4451], ["Ga", 0.1667, 0.8333, 0.4451], ["Ga", 0.0, 0.0, 0.4451], ["Ga", 0.1667, 0.3333, 0.4451], ["Ga", 0.3333, 0.6667, 0.4451], ["Ga", 0.3333, 0.1667, 0.4451], ["Ga", 0.5, 0.5, 0.4451], ["Ga", 0.6667, 0.8333, 0.4451], ["Ga", 0.5, 0.0, 0.4451], ["Ga", 0.6667, 0.3333, 0.4451], ["Ga", 0.8333, 0.6667, 0.4451], ["Ga", 0.8333, 0.1667, 0.4451], ["N", 0.1667, 0.6667, 0.4326], ["N", 0.3333, 1.0, 0.4326], ["N", 0.1667, 0.1667, 0.4326], ["N", 0.3333, 0.5, 0.4326], ["N", 0.5, 0.8333, 0.4326], ["N", 0.5, 0.3333, 0.4326], ["N", 0.6667, 0.6667, 0.4326], ["N", 0.8333, 1.0, 0.4326], ["N", 0.6667, 0.1667, 0.4326], ["N", 0.8333, 0.5, 0.4326], ["N", 0.0, 0.8333, 0.4326], ["N", 1.0, 0.3333, 0.4326], ["Ga", 0.1667, 0.6667, 0.3945], ["Ga", 0.3333, 1.0, 0.3945], ["Ga", 0.1667, 0.1667, 0.3945], ["Ga", 0.3333, 0.5, 0.3945], ["Ga", 0.5, 0.8333, 0.3945], ["Ga", 0.5, 0.3333, 0.3945], ["Ga", 0.6667, 0.6667, 0.3945], ["Ga", 0.8333, 1.0, 0.3945], ["Ga", 0.6667, 0.1667, 0.3945], ["Ga", 0.8333, 0.5, 0.3945], ["Ga", 0.0, 0.8333, 0.3945], ["Ga", 1.0, 0.3333, 0.3945], ["N", 0.0, 0.5, 0.3821], ["N", 0.1667, 0.8333, 0.3821], ["N", 0.0, 0.0, 0.3821], ["N", 0.1667, 0.3333, 0.3821], ["N", 0.3333, 0.6667, 0.3821], ["N", 0.3333, 0.1667, 0.3821], ["N", 0.5, 0.5, 0.3821], ["N", 0.6667, 0.8333, 0.3821], ["N", 0.5, 0.0, 0.3821], ["N", 0.6667, 0.3333, 0.3821], ["N", 0.8333, 0.6667, 0.3821], ["N", 0.8333, 0.1667, 0.3821], ["Ga", 0.0, 0.5, 0.344], ["Ga", 0.1667, 0.8333, 0.344], ["Ga", 0.0, 0.0, 0.344], ["Ga", 0.1667, 0.3333, 0.344], ["Ga", 0.3333, 0.6667, 0.344], ["Ga", 0.3333, 0.1667, 0.344], ["Ga", 0.5, 0.5, 0.344], ["Ga", 0.6667, 0.8333, 0.344], ["Ga", 0.5, 0.0, 0.344], ["Ga", 0.6667, 0.3333, 0.344], ["Ga", 0.8333, 0.6667, 0.344], ["Ga", 0.8333, 0.1667, 0.344], ["N", 0.1667, 0.6667, 0.3315], ["N", 0.3333, 1.0, 0.3315], ["N", 0.1667, 0.1667, 0.3315], ["N", 0.3333, 0.5, 0.3315], ["N", 0.5, 0.8333, 0.3315], ["N", 0.5, 0.3333, 0.3315], ["N", 0.6667, 0.6667, 0.3315], ["N", 0.8333, 1.0, 0.3315], ["N", 0.6667, 0.1667, 0.3315], ["N", 0.8333, 0.5, 0.3315], ["N", 0.0, 0.8333, 0.3315], ["N", 1.0, 0.3333, 0.3315], ["H", 0.3333, 1.0, 0.3116], ["H", 0.1667, 0.1667, 0.3116], ["H", 0.3333, 0.5, 0.3116], ["H", 0.5, 0.8333, 0.3116], ["H", 0.6667, 0.6667, 0.3116], ["H", 0.6667, 0.1667, 0.3116], ["H", 0.8333, 0.5, 0.3116], ["H", 0.0, 0.8333, 0.3116], ["H", 1.0, 0.3333, 0.3116], ["Ga", 0.0001, 0.498, 0.9999], ["Ga", 0.1617, 0.8299, 0.9997], ["Ga", 0.9997, 0.9996, 0.0002], ["Ga", 0.1649, 0.3299, 0.0003], ["Ga", 0.3333, 0.6615, 0.9999], ["Ga", 0.3318, 0.1702, 0.9989], ["Ga", 0.5062, 0.5002, 0.9982], ["Ga", 0.6655, 0.8331, 0.0037], ["Ga", 0.4913, 0.9907, 0.9973], ["Ga", 0.6642, 0.329, 0.0006], ["Ga", 0.8319, 0.6689, 0.0001], ["Ga", 0.8279, 0.1627, 0.0013], ["N", 0.1672, 0.6653, 0.0119], ["N", 0.3299, 0.0, 0.0106], ["N", 0.1651, 0.1654, 0.013], ["N", 0.3354, 0.4955, 0.0114], ["N", 0.4953, 0.831, 0.0129], ["N", 0.4989, 0.3329, 0.0124], ["N", 0.6655, 0.6647, 0.0136], ["N", 0.8347, 0.0007, 0.0132], ["N", 0.6576, 0.1574, 0.0119], ["N", 0.8333, 0.5004, 0.0116], ["N", 0.9983, 0.8326, 0.0132], ["N", 0.998, 0.3306, 0.0131], ["Ga", 0.1668, 0.6666, 0.0502], ["Ga", 0.3333, 0.0006, 0.0495], ["Ga", 0.1668, 0.1665, 0.0505], ["Ga", 0.3343, 0.4993, 0.0499], ["Ga", 0.4987, 0.8336, 0.0506], ["Ga", 0.4994, 0.3336, 0.0502], ["Ga", 0.6664, 0.6653, 0.051], ["Ga", 0.8347, 0.0008, 0.051], ["Ga", 0.6647, 0.1647, 0.0502], ["Ga", 0.8336, 0.5004, 0.0501], ["Ga", 0.9998, 0.8334, 0.0506], ["Ga", 0.0002, 0.3331, 0.0506], ["N", 0.0, 0.5, 0.063], ["N", 0.1667, 0.8333, 0.063], ["N", 0.0, 0.0, 0.063], ["N", 0.1667, 0.3333, 0.063], ["N", 0.3333, 0.6667, 0.063], ["N", 0.3333, 0.1667, 0.063], ["N", 0.5, 0.5, 0.063], ["N", 0.6667, 0.8333, 0.063], ["N", 0.5, 0.0, 0.063], ["N", 0.6667, 0.3333, 0.063], ["N", 0.8333, 0.6667, 0.063], ["N", 0.8333, 0.1667, 0.063], ["Ga", 0.0, 0.5, 0.1011], ["Ga", 0.1667, 0.8333, 0.1011], ["Ga", 0.0, 0.0, 0.1011], ["Ga", 0.1667, 0.3333, 0.1011], ["Ga", 0.3333, 0.6667, 0.1011], ["Ga", 0.3333, 0.1667, 0.1011], ["Ga", 0.5, 0.5, 0.1011], ["Ga", 0.6667, 0.8333, 0.1011], ["Ga", 0.5, 0.0, 0.1011], ["Ga", 0.6667, 0.3333, 0.1011], ["Ga", 0.8333, 0.6667, 0.1011], ["Ga", 0.8333, 0.1667, 0.1011], ["N", 0.1667, 0.6667, 0.1136], ["N", 0.3333, 1.0, 0.1136], ["N", 0.1667, 0.1667, 0.1136], ["N", 0.3333, 0.5, 0.1136], ["N", 0.5, 0.8333, 0.1136], ["N", 0.5, 0.3333, 0.1136], ["N", 0.6667, 0.6667, 0.1136], ["N", 0.8333, 1.0, 0.1136], ["N", 0.6667, 0.1667, 0.1136], ["N", 0.8333, 0.5, 0.1136], ["N", 0.0, 0.8333, 0.1136], ["N", 1.0, 0.3333, 0.1136], ["Ga", 0.1667, 0.6667, 0.1517], ["Ga", 0.3333, 1.0, 0.1517], ["Ga", 0.1667, 0.1667, 0.1517], ["Ga", 0.3333, 0.5, 0.1517], ["Ga", 0.5, 0.8333, 0.1517], ["Ga", 0.5, 0.3333, 0.1517], ["Ga", 0.6667, 0.6667, 0.1517], ["Ga", 0.8333, 1.0, 0.1517], ["Ga", 0.6667, 0.1667, 0.1517], ["Ga", 0.8333, 0.5, 0.1517], ["Ga", 0.0, 0.8333, 0.1517], ["Ga", 1.0, 0.3333, 0.1517], ["N", 0.0, 0.5, 0.1641], ["N", 0.1667, 0.8333, 0.1641], ["N", 0.0, 0.0, 0.1641], ["N", 0.1667, 0.3333, 0.1641], ["N", 0.3333, 0.6667, 0.1641], ["N", 0.3333, 0.1667, 0.1641], ["N", 0.5, 0.5, 0.1641], ["N", 0.6667, 0.8333, 0.1641], ["N", 0.5, 0.0, 0.1641], ["N", 0.6667, 0.3333, 0.1641], ["N", 0.8333, 0.6667, 0.1641], ["N", 0.8333, 0.1667, 0.1641], ["Ga", 0.0, 0.5, 0.2022], ["Ga", 0.1667, 0.8333, 0.2022], ["Ga", 0.0, 0.0, 0.2022], ["Ga", 0.1667, 0.3333, 0.2022], ["Ga", 0.3333, 0.6667, 0.2022], ["Ga", 0.3333, 0.1667, 0.2022], ["Ga", 0.5, 0.5, 0.2022], ["Ga", 0.6667, 0.8333, 0.2022], ["Ga", 0.5, 0.0, 0.2022], ["Ga", 0.6667, 0.3333, 0.2022], ["Ga", 0.8333, 0.6667, 0.2022], ["Ga", 0.8333, 0.1667, 0.2022], ["N", 0.1667, 0.6667, 0.2147], ["N", 0.3333, 1.0, 0.2147], ["N", 0.1667, 0.1667, 0.2147], ["N", 0.3333, 0.5, 0.2147], ["N", 0.5, 0.8333, 0.2147], ["N", 0.5, 0.3333, 0.2147], ["N", 0.6667, 0.6667, 0.2147], ["N", 0.8333, 1.0, 0.2147], ["N", 0.6667, 0.1667, 0.2147], ["N", 0.8333, 0.5, 0.2147], ["N", 0.0, 0.8333, 0.2147], ["N", 1.0, 0.3333, 0.2147], ["H", 0.3333, 1.0, 0.2346], ["H", 0.1667, 0.1667, 0.2346], ["H", 0.3333, 0.5, 0.2346], ["H", 0.5, 0.8333, 0.2346], ["H", 0.6667, 0.6667, 0.2346], ["H", 0.6667, 0.1667, 0.2346], ["H", 0.8333, 0.5, 0.2346], ["H", 0.0, 0.8333, 0.2346], ["H", 1.0, 0.3333, 0.2346], ["O", 0.4365, 0.9309, 0.9621], ["O", 0.2619, 0.7536, 0.8331], ["O", 0.6876, 0.9232, 0.6791], ["O", 0.1636, 0.6568, 0.6225], ["Nb", 0.3753, 0.7837, 0.9387], ["O", 0.671, 0.4024, 0.5766], ["O", 0.655, 0.2868, 0.6195], ["O", 0.9987, 0.8206, 0.623], ["Nb", 0.1862, 0.1782, 0.9388], ["Nb", 0.8372, 0.0728, 0.6963], ["Nb", 0.8964, 0.1078, 0.8881], ["O", 0.5233, 0.9875, 0.7956], ["O", 0.176, 0.0837, 0.725], ["Nb", 0.5777, 0.5621, 0.8786], ["Nb", 0.2386, 0.2578, 0.8705], ["O", 0.4725, 0.7741, 0.6344], ["O", 0.3685, 0.0592, 0.8362], ["O", 0.5412, 0.9409, 0.8539], ["O", 0.5719, 0.1829, 0.7492], ["O", 0.8899, 0.2114, 0.8642], ["O", 0.0291, 0.5121, 0.5828], ["O", 0.5627, 0.5282, 0.9628], ["O", 0.0073, 0.1758, 0.9234], ["O", 0.0149, 0.5701, 0.8742], ["Nb", 0.0395, 0.1723, 0.6518], ["O", 0.15, 0.0069, 0.9248], ["O", 0.8197, 0.5038, 0.9247], ["O", 0.0236, 0.0053, 0.9644], ["O", 0.6675, 0.8351, 0.9683], ["O", 0.8269, 0.828, 0.9233], ["O", 0.3219, 0.2089, 0.964], ["O", 0.9558, 0.5903, 0.8173], ["Nb", 0.5476, 0.9315, 0.6556], ["O", 0.9768, 0.9743, 0.5803], ["O", 0.212, 0.2576, 0.6721], ["O", 0.2275, 0.1912, 0.8334], ["O", 0.7074, 0.045, 0.9046], ["O", 0.8235, 0.1714, 0.9651], ["O", 0.4467, 0.3881, 0.8652], ["Nb", 0.519, 0.0868, 0.715], ["O", 0.759, 0.6454, 0.8683], ["O", 0.7848, 0.1741, 0.5827], ["Nb", 0.6308, 0.4063, 0.9363], ["Nb", 0.0742, 0.1269, 0.7492], ["O", 0.4909, 0.3809, 0.6251], ["O", 0.0933, 0.0627, 0.7837], ["O", 0.0017, 0.7532, 0.9096], ["O", 0.3229, 0.4995, 0.6205], ["O", 0.4491, 0.1934, 0.6994], ["O", 0.5184, 0.6896, 0.8744], ["O", 0.8526, 0.5352, 0.6234], ["O", 0.3605, 0.6883, 0.5835], ["O", 0.7034, 0.1324, 0.709], ["O", 0.1176, 0.8038, 0.9643], ["Nb", 0.9751, 0.3043, 0.9473], ["O", 0.8345, 0.7105, 0.9645], ["O", 0.6976, 0.6685, 0.6191], ["O", 0.1819, 0.3746, 0.8682], ["Nb", 0.5752, 0.884, 0.8883], ["O", 0.8989, 0.061, 0.7311], ["Nb", 0.0639, 0.6817, 0.8424], ["Nb", 0.2431, 0.0902, 0.8063], ["O", 0.6476, 0.317, 0.9657], ["O", 0.1531, 0.304, 0.7503], ["O", 0.209, 0.9889, 0.6716], ["O", 0.3843, 0.9428, 0.739], ["O", 0.3346, 0.2049, 0.5802], ["O", 0.8703, 0.6791, 0.5814], ["Nb", 0.6455, 0.13, 0.6081], ["O", 0.1386, 0.3067, 0.9638], ["O", 0.9056, 0.0071, 0.63], ["O", 0.3936, 0.1917, 0.7845], ["O", 0.4168, 0.874, 0.9027], ["O", 0.93, 0.2285, 0.6744], ["Nb", 0.0118, 0.6794, 0.6065], ["O", 0.3424, 0.6507, 0.9642], ["O", 0.4591, 0.9993, 0.6305], ["O", 0.0395, 0.8319, 0.8502], ["Nb", 0.6715, 0.4771, 0.6083], ["O", 0.2619, 0.9317, 0.7931], ["Sc", 0.5169, 0.6669, 0.6057], ["O", 0.0069, 0.4679, 0.9648], ["Nb", 0.4168, 0.9309, 0.8285], ["O", 0.7099, 0.0718, 0.637], ["O", 0.7836, 0.9132, 0.8759], ["O", 0.4602, 0.9505, 0.6857], ["Nb", 0.0067, 0.844, 0.9429], ["O", 0.9601, 0.3784, 0.9146], ["Nb", 0.3263, 0.3228, 0.6046], ["Sc", 0.3447, 0.838, 0.6048], ["O", 0.6871, 0.8327, 0.5849], ["O", 0.5952, 0.5545, 0.9152], ["Nb", 0.1501, 0.4778, 0.6081], ["O", 0.4974, 0.0029, 0.5822], ["O", 0.1834, 0.3614, 0.5817], ["O", 0.1787, 0.1961, 0.6243], ["O", 0.1759, 0.8184, 0.583], ["Nb", 0.004, 0.5687, 0.91], ["Nb", 0.8619, 0.8645, 0.6065], ["Nb", 0.434, 0.0427, 0.771], ["O", 0.4976, 0.5047, 0.5826], ["Nb", 0.2544, 0.1323, 0.6903], ["O", 0.2801, 0.2781, 0.9096], ["Nb", 0.6679, 0.7174, 0.9437], ["Sc", 0.9225, 0.8413, 0.8796], ["O", 0.54, 0.2735, 0.9146], ["O", 0.0575, 0.0771, 0.8781], ["O", 0.186, 0.6659, 0.9243], ["O", 0.5357, 0.7648, 0.9247], ["O", 0.9762, 0.0349, 0.6797], ["O", 0.0391, 0.3349, 0.6296]]}, "structure_after_r2scan": {"lattice_angstrom": [[9.567, 5.524, 0.0], [-9.567, 5.524, 0.0], [0.0, 0.0, 51.368]], "sites_fractional": [["Ga", 0.0034, 0.5002, 0.5465], ["Ga", 0.1675, 0.8325, 0.5469], ["Ga", 0.9984, 0.9986, 0.5455], ["Ga", 0.1666, 0.3345, 0.5455], ["Ga", 0.337, 0.6685, 0.547], ["Ga", 0.3334, 0.1687, 0.5451], ["Ga", 0.5011, 0.4991, 0.5464], ["Ga", 0.6704, 0.8348, 0.5484], ["Ga", 0.5007, 0.0014, 0.546], ["Ga", 0.6673, 0.3387, 0.5433], ["Ga", 0.8377, 0.6666, 0.5457], ["Ga", 0.8276, 0.1678, 0.548], ["N", 0.1703, 0.6672, 0.534], ["N", 0.3326, 0.0003, 0.5343], ["N", 0.1641, 0.1664, 0.5337], ["N", 0.3351, 0.5017, 0.5339], ["N", 0.5045, 0.8352, 0.5345], ["N", 0.498, 0.3345, 0.5323], ["N", 0.6696, 0.6677, 0.5346], ["N", 0.8316, 0.0029, 0.5347], ["N", 0.6644, 0.169, 0.5335], ["N", 0.84, 0.5025, 0.5329], ["N", 0.0033, 0.8343, 0.5335], ["N", 0.997, 0.3305, 0.5345], ["Ga", 0.1674, 0.6668, 0.496], ["Ga", 0.333, 0.9997, 0.4959], ["Ga", 0.166, 0.1666, 0.4956], ["Ga", 0.3339, 0.5007, 0.4959], ["Ga", 0.5009, 0.8332, 0.4962], ["Ga", 0.4993, 0.3338, 0.495], ["Ga", 0.667, 0.6671, 0.4962], ["Ga", 0.8324, 0.0004, 0.4963], ["Ga", 0.6665, 0.1665, 0.4956], ["Ga", 0.8352, 0.5011, 0.4953], ["Ga", 0.0009, 0.8334, 0.4957], ["Ga", 0.999, 0.3327, 0.4961], ["N", 0.0, 0.5, 0.4832], ["N", 0.1667, 0.8333, 0.4832], ["N", 0.0, 0.0, 0.4832], ["N", 0.1667, 0.3333, 0.4832], ["N", 0.3333, 0.6667, 0.4832], ["N", 0.3333, 0.1667, 0.4832], ["N", 0.5, 0.5, 0.4832], ["N", 0.6667, 0.8333, 0.4832], ["N", 0.5, 0.0, 0.4832], ["N", 0.6667, 0.3333, 0.4832], ["N", 0.8333, 0.6667, 0.4832], ["N", 0.8333, 0.1667, 0.4832], ["Ga", 0.0, 0.5, 0.4451], ["Ga", 0.1667, 0.8333, 0.4451], ["Ga", 0.0, 0.0, 0.4451], ["Ga", 0.1667, 0.3333, 0.4451], ["Ga", 0.3333, 0.6667, 0.4451], ["Ga", 0.3333, 0.1667, 0.4451], ["Ga", 0.5, 0.5, 0.4451], ["Ga", 0.6667, 0.8333, 0.4451], ["Ga", 0.5, 0.0, 0.4451], ["Ga", 0.6667, 0.3333, 0.4451], ["Ga", 0.8333, 0.6667, 0.4451], ["Ga", 0.8333, 0.1667, 0.4451], ["N", 0.1667, 0.6667, 0.4326], ["N", 0.3333, 1.0, 0.4326], ["N", 0.1667, 0.1667, 0.4326], ["N", 0.3333, 0.5, 0.4326], ["N", 0.5, 0.8333, 0.4326], ["N", 0.5, 0.3333, 0.4326], ["N", 0.6667, 0.6667, 0.4326], ["N", 0.8333, 1.0, 0.4326], ["N", 0.6667, 0.1667, 0.4326], ["N", 0.8333, 0.5, 0.4326], ["N", 0.0, 0.8333, 0.4326], ["N", 1.0, 0.3333, 0.4326], ["Ga", 0.1667, 0.6667, 0.3945], ["Ga", 0.3333, 1.0, 0.3945], ["Ga", 0.1667, 0.1667, 0.3945], ["Ga", 0.3333, 0.5, 0.3945], ["Ga", 0.5, 0.8333, 0.3945], ["Ga", 0.5, 0.3333, 0.3945], ["Ga", 0.6667, 0.6667, 0.3945], ["Ga", 0.8333, 1.0, 0.3945], ["Ga", 0.6667, 0.1667, 0.3945], ["Ga", 0.8333, 0.5, 0.3945], ["Ga", 0.0, 0.8333, 0.3945], ["Ga", 1.0, 0.3333, 0.3945], ["N", 0.0, 0.5, 0.3821], ["N", 0.1667, 0.8333, 0.3821], ["N", 0.0, 0.0, 0.3821], ["N", 0.1667, 0.3333, 0.3821], ["N", 0.3333, 0.6667, 0.3821], ["N", 0.3333, 0.1667, 0.3821], ["N", 0.5, 0.5, 0.3821], ["N", 0.6667, 0.8333, 0.3821], ["N", 0.5, 0.0, 0.3821], ["N", 0.6667, 0.3333, 0.3821], ["N", 0.8333, 0.6667, 0.3821], ["N", 0.8333, 0.1667, 0.3821], ["Ga", 0.0, 0.5, 0.344], ["Ga", 0.1667, 0.8333, 0.344], ["Ga", 0.0, 0.0, 0.344], ["Ga", 0.1667, 0.3333, 0.344], ["Ga", 0.3333, 0.6667, 0.344], ["Ga", 0.3333, 0.1667, 0.344], ["Ga", 0.5, 0.5, 0.344], ["Ga", 0.6667, 0.8333, 0.344], ["Ga", 0.5, 0.0, 0.344], ["Ga", 0.6667, 0.3333, 0.344], ["Ga", 0.8333, 0.6667, 0.344], ["Ga", 0.8333, 0.1667, 0.344], ["N", 0.1667, 0.6667, 0.3315], ["N", 0.3333, 1.0, 0.3315], ["N", 0.1667, 0.1667, 0.3315], ["N", 0.3333, 0.5, 0.3315], ["N", 0.5, 0.8333, 0.3315], ["N", 0.5, 0.3333, 0.3315], ["N", 0.6667, 0.6667, 0.3315], ["N", 0.8333, 1.0, 0.3315], ["N", 0.6667, 0.1667, 0.3315], ["N", 0.8333, 0.5, 0.3315], ["N", 0.0, 0.8333, 0.3315], ["N", 1.0, 0.3333, 0.3315], ["H", 0.3333, 1.0, 0.3116], ["H", 0.1667, 0.1667, 0.3116], ["H", 0.3333, 0.5, 0.3116], ["H", 0.5, 0.8333, 0.3116], ["H", 0.6667, 0.6667, 0.3116], ["H", 0.6667, 0.1667, 0.3116], ["H", 0.8333, 0.5, 0.3116], ["H", 0.0, 0.8333, 0.3116], ["H", 1.0, 0.3333, 0.3116], ["Ga", 0.0012, 0.4992, 0.9991], ["Ga", 0.1645, 0.8318, 1.0], ["Ga", 0.0015, 0.0008, 0.0005], ["Ga", 0.166, 0.331, 0.0002], ["Ga", 0.3364, 0.6641, 0.9993], ["Ga", 0.3316, 0.1701, 0.9984], ["Ga", 0.507, 0.5027, 0.998], ["Ga", 0.6674, 0.8351, 0.0042], ["Ga", 0.4922, 0.9926, 0.9979], ["Ga", 0.6645, 0.331, 1.0], ["Ga", 0.8323, 0.6687, 0.0002], ["Ga", 0.8292, 0.1642, 0.0014], ["N", 0.1687, 0.6658, 0.0115], ["N", 0.331, 0.0017, 0.0111], ["N", 0.1666, 0.1669, 0.0129], ["N", 0.3362, 0.4972, 0.0113], ["N", 0.4972, 0.8327, 0.0131], ["N", 0.4988, 0.334, 0.0119], ["N", 0.6669, 0.6658, 0.0136], ["N", 0.8371, 0.003, 0.0135], ["N", 0.6592, 0.1603, 0.0118], ["N", 0.8345, 0.5007, 0.0114], ["N", 0.9995, 0.8328, 0.0131], ["N", 0.9994, 0.3327, 0.0128], ["Ga", 0.1669, 0.6664, 0.0499], ["Ga", 0.3333, 0.0009, 0.0497], ["Ga", 0.1671, 0.1669, 0.0505], ["Ga", 0.3343, 0.4996, 0.0498], ["Ga", 0.4985, 0.8336, 0.0507], ["Ga", 0.4992, 0.3336, 0.0499], ["Ga", 0.6664, 0.6653, 0.051], ["Ga", 0.8351, 0.0013, 0.0511], ["Ga", 0.6647, 0.1652, 0.0501], ["Ga", 0.8338, 0.5003, 0.0499], ["Ga", 0.9999, 0.8333, 0.0506], ["Ga", 0.0004, 0.3336, 0.0505], ["N", 0.0, 0.5, 0.063], ["N", 0.1667, 0.8333, 0.063], ["N", 0.0, 0.0, 0.063], ["N", 0.1667, 0.3333, 0.063], ["N", 0.3333, 0.6667, 0.063], ["N", 0.3333, 0.1667, 0.063], ["N", 0.5, 0.5, 0.063], ["N", 0.6667, 0.8333, 0.063], ["N", 0.5, 0.0, 0.063], ["N", 0.6667, 0.3333, 0.063], ["N", 0.8333, 0.6667, 0.063], ["N", 0.8333, 0.1667, 0.063], ["Ga", 0.0, 0.5, 0.1011], ["Ga", 0.1667, 0.8333, 0.1011], ["Ga", 0.0, 0.0, 0.1011], ["Ga", 0.1667, 0.3333, 0.1011], ["Ga", 0.3333, 0.6667, 0.1011], ["Ga", 0.3333, 0.1667, 0.1011], ["Ga", 0.5, 0.5, 0.1011], ["Ga", 0.6667, 0.8333, 0.1011], ["Ga", 0.5, 0.0, 0.1011], ["Ga", 0.6667, 0.3333, 0.1011], ["Ga", 0.8333, 0.6667, 0.1011], ["Ga", 0.8333, 0.1667, 0.1011], ["N", 0.1667, 0.6667, 0.1136], ["N", 0.3333, 1.0, 0.1136], ["N", 0.1667, 0.1667, 0.1136], ["N", 0.3333, 0.5, 0.1136], ["N", 0.5, 0.8333, 0.1136], ["N", 0.5, 0.3333, 0.1136], ["N", 0.6667, 0.6667, 0.1136], ["N", 0.8333, 1.0, 0.1136], ["N", 0.6667, 0.1667, 0.1136], ["N", 0.8333, 0.5, 0.1136], ["N", 0.0, 0.8333, 0.1136], ["N", 1.0, 0.3333, 0.1136], ["Ga", 0.1667, 0.6667, 0.1517], ["Ga", 0.3333, 1.0, 0.1517], ["Ga", 0.1667, 0.1667, 0.1517], ["Ga", 0.3333, 0.5, 0.1517], ["Ga", 0.5, 0.8333, 0.1517], ["Ga", 0.5, 0.3333, 0.1517], ["Ga", 0.6667, 0.6667, 0.1517], ["Ga", 0.8333, 1.0, 0.1517], ["Ga", 0.6667, 0.1667, 0.1517], ["Ga", 0.8333, 0.5, 0.1517], ["Ga", 0.0, 0.8333, 0.1517], ["Ga", 1.0, 0.3333, 0.1517], ["N", 0.0, 0.5, 0.1641], ["N", 0.1667, 0.8333, 0.1641], ["N", 0.0, 0.0, 0.1641], ["N", 0.1667, 0.3333, 0.1641], ["N", 0.3333, 0.6667, 0.1641], ["N", 0.3333, 0.1667, 0.1641], ["N", 0.5, 0.5, 0.1641], ["N", 0.6667, 0.8333, 0.1641], ["N", 0.5, 0.0, 0.1641], ["N", 0.6667, 0.3333, 0.1641], ["N", 0.8333, 0.6667, 0.1641], ["N", 0.8333, 0.1667, 0.1641], ["Ga", 0.0, 0.5, 0.2022], ["Ga", 0.1667, 0.8333, 0.2022], ["Ga", 0.0, 0.0, 0.2022], ["Ga", 0.1667, 0.3333, 0.2022], ["Ga", 0.3333, 0.6667, 0.2022], ["Ga", 0.3333, 0.1667, 0.2022], ["Ga", 0.5, 0.5, 0.2022], ["Ga", 0.6667, 0.8333, 0.2022], ["Ga", 0.5, 0.0, 0.2022], ["Ga", 0.6667, 0.3333, 0.2022], ["Ga", 0.8333, 0.6667, 0.2022], ["Ga", 0.8333, 0.1667, 0.2022], ["N", 0.1667, 0.6667, 0.2147], ["N", 0.3333, 1.0, 0.2147], ["N", 0.1667, 0.1667, 0.2147], ["N", 0.3333, 0.5, 0.2147], ["N", 0.5, 0.8333, 0.2147], ["N", 0.5, 0.3333, 0.2147], ["N", 0.6667, 0.6667, 0.2147], ["N", 0.8333, 1.0, 0.2147], ["N", 0.6667, 0.1667, 0.2147], ["N", 0.8333, 0.5, 0.2147], ["N", 0.0, 0.8333, 0.2147], ["N", 1.0, 0.3333, 0.2147], ["H", 0.3333, 1.0, 0.2346], ["H", 0.1667, 0.1667, 0.2346], ["H", 0.3333, 0.5, 0.2346], ["H", 0.5, 0.8333, 0.2346], ["H", 0.6667, 0.6667, 0.2346], ["H", 0.6667, 0.1667, 0.2346], ["H", 0.8333, 0.5, 0.2346], ["H", 0.0, 0.8333, 0.2346], ["H", 1.0, 0.3333, 0.2346], ["O", 0.4379, 0.9354, 0.9631], ["O", 0.2631, 0.7858, 0.8353], ["O", 0.6768, 0.9175, 0.6796], ["O", 0.157, 0.6486, 0.6224], ["Nb", 0.3779, 0.7924, 0.9388], ["O", 0.6658, 0.3892, 0.5771], ["O", 0.6488, 0.2788, 0.6204], ["O", 0.9925, 0.8108, 0.6229], ["Nb", 0.1782, 0.1716, 0.938], ["Nb", 0.8155, 0.0681, 0.6978], ["Nb", 0.9134, 0.1701, 0.8857], ["O", 0.5276, 0.0194, 0.7981], ["O", 0.1016, 0.9817, 0.7258], ["Nb", 0.5851, 0.5977, 0.8787], ["Nb", 0.2406, 0.2844, 0.8714], ["O", 0.4644, 0.7651, 0.6343], ["O", 0.3614, 0.0853, 0.8374], ["O", 0.5436, 0.9754, 0.8562], ["O", 0.5548, 0.1888, 0.747], ["O", 0.8874, 0.2329, 0.8573], ["O", 0.0229, 0.5045, 0.5827], ["O", 0.5602, 0.5343, 0.9625], ["O", 0.0093, 0.1765, 0.9247], ["O", 0.015, 0.5762, 0.8739], ["Nb", 0.0272, 0.1609, 0.6527], ["O", 0.1099, 0.998, 0.9201], ["O", 0.8157, 0.4913, 0.9216], ["O", 0.024, 0.0015, 0.9647], ["O", 0.6808, 0.8423, 0.9692], ["O", 0.8249, 0.8235, 0.9235], ["O", 0.3118, 0.1908, 0.9631], ["O", 0.9613, 0.6392, 0.8185], ["Nb", 0.5355, 0.9221, 0.6554], ["O", 0.969, 0.966, 0.5807], ["O", 0.1957, 0.2311, 0.6713], ["O", 0.2324, 0.2292, 0.8328], ["O", 0.7215, 0.1033, 0.9022], ["O", 0.8261, 0.172, 0.9653], ["O", 0.4437, 0.4259, 0.865], ["Nb", 0.489, 0.0695, 0.7156], ["O", 0.7678, 0.6846, 0.8699], ["O", 0.7809, 0.1692, 0.5829], ["Nb", 0.6306, 0.4121, 0.9352], ["Nb", 0.0523, 0.0901, 0.7462], ["O", 0.4833, 0.371, 0.6249], ["O", 0.1042, 0.0945, 0.7828], ["O", 0.0059, 0.744, 0.913], ["O", 0.3168, 0.49, 0.6205], ["O", 0.3833, 0.1454, 0.703], ["O", 0.5343, 0.7315, 0.875], ["O", 0.8451, 0.5259, 0.6232], ["O", 0.3548, 0.6805, 0.5834], ["O", 0.6823, 0.1229, 0.7088], ["O", 0.1303, 0.8128, 0.9643], ["Nb", 0.9759, 0.3031, 0.9471], ["O", 0.8349, 0.7014, 0.9642], ["O", 0.6909, 0.6594, 0.6192], ["O", 0.1608, 0.3833, 0.8745], ["Nb", 0.594, 0.9269, 0.8898], ["O", 0.8722, 0.0459, 0.7323], ["Nb", 0.0646, 0.7106, 0.8452], ["Nb", 0.2504, 0.1256, 0.8066], ["O", 0.6487, 0.3261, 0.9651], ["O", 0.1636, 0.2483, 0.7318], ["O", 0.1703, 0.9537, 0.6704], ["O", 0.3796, 0.9387, 0.7422], ["O", 0.3287, 0.1967, 0.5802], ["O", 0.8614, 0.6705, 0.5816], ["Nb", 0.6406, 0.124, 0.6081], ["O", 0.1405, 0.3071, 0.9638], ["O", 0.8966, 0.9912, 0.6316], ["O", 0.4064, 0.22, 0.7859], ["O", 0.4306, 0.9026, 0.906], ["O", 0.9137, 0.2156, 0.674], ["Nb", 0.0042, 0.6686, 0.6066], ["O", 0.3571, 0.6589, 0.9638], ["O", 0.4502, 0.9913, 0.6305], ["O", 0.0485, 0.8595, 0.8563], ["Nb", 0.6624, 0.467, 0.6081], ["O", 0.262, 0.9605, 0.7931], ["Sc", 0.5101, 0.6582, 0.6059], ["O", 0.0082, 0.4707, 0.9635], ["Nb", 0.4181, 0.9615, 0.8309], ["O", 0.7003, 0.0604, 0.6367], ["O", 0.7956, 0.9568, 0.881], ["O", 0.4459, 0.94, 0.6853], ["Nb", 0.0034, 0.8376, 0.9444], ["O", 0.9624, 0.3667, 0.9122], ["Nb", 0.316, 0.3116, 0.6048], ["Sc", 0.3384, 0.8313, 0.6046], ["O", 0.6801, 0.8234, 0.5849], ["O", 0.5943, 0.5628, 0.9147], ["Nb", 0.1445, 0.4705, 0.6083], ["O", 0.4925, 0.9962, 0.5821], ["O", 0.1781, 0.3543, 0.5816], ["O", 0.1655, 0.1877, 0.6236], ["O", 0.1697, 0.8107, 0.5829], ["Nb", 0.006, 0.5663, 0.9096], ["Nb", 0.8551, 0.8534, 0.6068], ["Nb", 0.4334, 0.0607, 0.7725], ["O", 0.4948, 0.4973, 0.5827], ["Nb", 0.1861, 0.0768, 0.6921], ["O", 0.2795, 0.2756, 0.9093], ["Nb", 0.6633, 0.7219, 0.9436], ["Sc", 0.9352, 0.8863, 0.8849], ["O", 0.5297, 0.2761, 0.915], ["O", 0.0572, 0.1089, 0.8758], ["O", 0.1924, 0.6625, 0.9234], ["O", 0.549, 0.7882, 0.9252], ["O", 0.9687, 0.0286, 0.6828], ["O", 0.0341, 0.3299, 0.6299]]}, "definitions": "The barrier for holes is the channel's valence edge less the insulator's, and that for electrons is the insulator's conduction edge less the channel's. By our own rule, the glass's valence edge passes over one filled level for every 20 anions, which in oxides usually puts it 0.2 to 0.7 eV under the highest, and with nitrogen can put it further. Its conduction edge passes over up to as many empty levels that are spread over fewer than ten atoms.", "run_times": ["r²SCAN and HSE06 on the channel's crystal (4 atoms): 11 s on 16 vCPUs (Intel Xeon).", "melt, quench and vibrations of the glass with PET-MAD, 6 runs (102 atoms): 826 to 1,678 s each on 4 vCPUs (AMD EPYC, Intel Xeon).", "r²SCAN relaxation of the glass in the DFT code, 6 runs (102 atoms): 285 to 1,384 s each on 16 vCPUs (AMD EPYC, Intel Xeon).", "levels of the glass in the DFT code, once with HSE06 and twice with dielectric-dependent PBE0, 6 runs (102 atoms): 397 to 755 s each on 16 vCPUs (AMD EPYC, Intel Xeon).", "melt and quench of the insulator on the channel with PET-MAD, 10 runs (279 atoms): 1,166 to 1,823 s each on 16 vCPUs (AMD EPYC).", "r²SCAN relaxation of the stack in the DFT code, 10 runs (369 atoms): 502 to 1,402 s each on 16 vCPUs (AMD EPYC, Intel Xeon)."]}